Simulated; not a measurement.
{"material": "Fddd TiSi₂(111) on Pm-3m LaSn₃(100)", "family": "joints between two conductors", "design": {"substrate": "LaSn3", "film": "TiSi2", "fit": 1}, "method": "One abrupt interface between two stoichiometric slabs in vacuum, at 0 K, with the film strained to the substrate. Indices are on the axes of each space group's standard setting. Each crystal was relaxed beforehand in r²SCAN+rVV10 in VASP. The learned potential PET-MAD ranked its faces and endings, and with D3 chose the arrangement, and but for magnetic metals and some other magnets set the film's thinning and inner displacements and each slab's far face, which DFT holds as they are. r²SCAN+rVV10 in our DFT code (PAW, 480 eV, dipole correction) relaxed up to 6 Å on each side of the interface, and the same atoms of each slab alone, for up to three pairs of endings. The values are those of the pair with the highest work of separation less the cost of its two cuts, which is the potential's less what the bare slabs gain in DFT.", "check_against_measurements": {"summary": "The works were compared with published values for 30 pairs. The 6 pairs of solid elements, whose values rest on estimated surface energies, were 0.27 J/m² off (root mean square), but the 24 of a metal on a carbide, nitride or boride, mostly measured as liquid drops and then raised by 28% (the median by which the solid metals' calculated surface energies exceed their liquids' measured surface tensions), were 1.3 J/m² too high on average, and their differences hardly beat predicting none (1.15 against 1.26 J/m²). The work functions of 41 faces, nearly all of elements, were 0.31 eV off, and 0.11 eV too low on average. Works between other compounds, and the distance, are unchecked. About a fifth of the library was added after this comparison: most of its magnets, ordered alloys and semimetals, every crystal of over 24 atoms, and those with Pr, Nd or a noble gas.", "properties": {"work of separation": {"bar": "missed, with an error in a change of 1.18 J/m², against a bar of 0.45 and 1.44 for predicting no change", "least_change_taken_as_resolved": "1.45 J/m²"}, "contact potential": {"bar": "missed, with an error in a change of 0.41 eV, against a bar of 0.30 and 0.82 for predicting no change", "least_change_taken_as_resolved": "0.45 eV"}}}, "warnings": ["Nothing tests how far the two crystals would react in time, or whether this interface could be grown. Other faces, endings or oxygen contents can give very different values."], "substrate": {"formula": "LaSn3", "space_group": "Pm-3m", "lattice_lengths_A": [4.781, 4.781, 4.781], "face": "(100)", "cells_in_the_ending": 1, "outer_planes_before_relaxing": "LaSn, Sn₂ at 2.4 Å", "on_the_relaxed_bare_face": "each element's outermost atom lies at a depth of 0.0 Å for Sn and 0.2 Å for La", "bare_work_function_eV": 3.35}, "film": {"formula": "TiSi2", "space_group": "Fddd", "lattice_lengths_A": [4.777, 8.226, 8.508], "face": "(111)", "cells_in_the_ending": 1, "outer_planes_before_relaxing": "Si, Si at 0.9 Å, Ti at 1.3 Å, Ti at 2.2 Å (the cut goes through a plane of Si₂, and leaves it partly filled, with Si)", "on_the_relaxed_bare_face": "each element's outermost atom lies at a depth of 0.0 Å for Si and 0.9 Å for Ti", "note": "The lattice lengths are the unstrained crystal's, and the bare levels the strained film's.", "bare_work_function_eV": 4.58}, "fit": "4 cells of TiSi₂(111) on 4 of LaSn₃(100), with [1-10] along [010], in 91.4 Å² and 144 atoms; the film is strained by +1.1% and +0.5% in the plane and −0.2% along its normal", "values": {"work_of_separation_J_per_m2": 1.67, "shortest_distance_across_A": 2.62, "contact_potential_eV": 1.23}, "standard_errors": {}, "definitions": {"work_of_separation_J_per_m2": "The energy to part the interface into two relaxed slabs, with the film still strained.", "shortest_distance_across_A": "The shortest distance between an atom of the substrate and one of the film.", "contact_potential_eV": "The film's work function less the substrate's, on the bare faces that join."}, "search": ["the learned potential PET-MAD, with D3's dispersion, relaxed 32 placings of 2 pairs of endings, and has a work of separation of 1.86 J/m² for this one", "LaSn₃ ends, before relaxing and in one cell of its face, in LaSn, Sn₂ at 2.4 Å", "TiSi₂ ends, before relaxing and in one cell of its face, in Si, Si at 0.9 Å, Ti at 1.3 Å, Ti at 2.2 Å (the cut goes through a plane of Si₂, and leaves it partly filled, with Si)"], "other_endings": ["in the same DFT with LaSn₃ ending in Sn₂, LaSn at 2.4 Å, which ranks 0.30 J/m² behind: contact potential +0.03 eV and work of separation 1.38 J/m², with a bare work function of 4.56 eV for LaSn₃ and Si–Sn nearest across (its joined cell's furthest atom, of Sn, moved 1.39 Å; less sure, for a rearranged joined cell)"], "bonding": "shortest distance across 2.62 Å (Si–Sn, the film's atom first); contacts within 1.17 times their covalent radii and 0.7 Å of both atoms' shortest: Si–Sn 3.3 per nm² at 2.62–2.65 Å, Si–La 10.9 per nm² at 3.02–3.49 Å, Ti–Sn 2.2 per nm² at 3.09–3.10 Å, Ti–La 1.1 per nm² at 3.58 Å", "structure": {"cell_A": [[4.781, 0.0, 0.0], [0.0, 19.125, 0.0], [0.0, 0.0, 40.96]], "symbols": "Sn Sn La Sn Sn Sn La Sn Sn Sn La Sn Sn Sn La Sn Sn Sn La Sn Sn Sn La Sn Sn Sn La Sn Sn Sn La Sn Sn Sn La Sn Sn Sn La Sn Sn Sn La Sn Sn Sn La Sn Si Si Ti Ti Si Si Si Si Ti Ti Si Si Si Si Ti Ti Si Si Si Si Ti Ti Si Si Si Si Ti Ti Si Si Si Si Ti Ti Si Si Si Si Ti Ti Si Si Si Si Ti Ti Si Si Si Si Ti Ti Si Si Si Si Ti Ti Si Si Si Si Ti Ti Si Si Si Si Ti Ti Si Si Si Si Ti Ti Si Si Si Si Ti Ti Si Si Si Si Ti Ti Si Si Si Si Ti Ti Si Si", "substrate_atoms": 48, "positions_from_the_learned_potential_A": [[4.77, 2.4, 6.56], [2.39, 19.1, 6.56], [4.78, 0.0, 9.18], [2.39, 2.39, 8.68], [0.0, 2.39, 11.43], [2.39, 0.0, 11.43], [0.0, 0.0, 13.82], [2.39, 2.39, 13.82], [0.0, 2.38, 16.24], [2.47, 19.11, 16.21], [0.17, 19.02, 18.62], [2.41, 2.36, 18.42], [4.77, 7.18, 6.56], [2.39, 4.75, 6.56], [4.78, 4.78, 9.18], [2.39, 7.17, 8.68], [0.0, 7.17, 11.43], [2.39, 4.78, 11.43], [0.0, 4.78, 13.82], [2.39, 7.17, 13.82], [4.63, 7.13, 16.19], [2.35, 4.75, 16.27], [4.69, 4.75, 18.79], [2.1, 7.18, 18.36], [4.77, 11.96, 6.56], [2.39, 9.54, 6.56], [4.78, 9.56, 9.18], [2.39, 11.95, 8.68], [0.0, 11.95, 11.43], [2.39, 9.56, 11.43], [0.0, 9.56, 13.82], [2.39, 11.95, 13.82], [0.01, 11.91, 16.08], [2.3, 9.48, 16.18], [4.59, 9.57, 18.61], [2.4, 12.0, 17.94], [4.77, 16.74, 6.56], [2.39, 14.32, 6.56], [4.78, 14.34, 9.18], [2.39, 16.73, 8.68], [0.0, 16.73, 11.43], [2.39, 14.34, 11.43], [0.0, 14.34, 13.82], [2.39, 16.73, 13.82], [0.08, 16.77, 16.14], [2.43, 14.47, 16.1], [0.07, 14.36, 18.42], [2.56, 16.7, 18.43], [2.12, 8.9, 34.4], [4.62, 6.07, 33.81], [0.96, 3.76, 33.49], [2.15, 6.58, 32.68], [3.39, 4.33, 32.07], [4.57, 7.19, 31.34], [0.91, 4.93, 31.08], [2.09, 7.71, 30.1], [3.35, 5.52, 29.8], [0.94, 3.57, 28.89], [0.97, 6.12, 28.57], [3.36, 4.19, 27.64], [3.29, 6.71, 27.37], [0.9, 4.78, 26.43], [0.93, 7.33, 26.12], [3.32, 5.38, 25.2], [3.37, 7.96, 24.91], [0.99, 5.98, 23.92], [2.07, 3.73, 23.67], [3.31, 6.58, 22.92], [4.53, 4.33, 22.33], [1.01, 7.25, 21.5], [2.15, 5.0, 21.23], [3.48, 7.07, 20.58], [3.32, 4.12, 34.4], [1.03, 1.29, 33.81], [2.16, 18.11, 33.49], [3.35, 1.8, 32.68], [4.58, 18.68, 32.07], [0.99, 2.41, 31.34], [2.11, 0.15, 31.08], [3.28, 2.93, 30.1], [4.54, 0.74, 29.8], [2.14, 17.92, 28.89], [2.16, 1.34, 28.57], [4.55, 18.54, 27.64], [4.49, 1.93, 27.37], [2.1, 19.12, 26.43], [2.12, 2.55, 26.12], [4.49, 0.61, 25.19], [4.56, 3.19, 24.9], [2.15, 1.2, 23.92], [3.24, 18.06, 23.68], [4.48, 1.81, 22.91], [0.88, 18.67, 22.35], [2.03, 2.48, 21.44], [3.21, 0.2, 21.29], [4.43, 2.19, 20.56], [4.51, 18.47, 34.4], [2.23, 15.63, 33.81], [3.36, 13.33, 33.49], [4.54, 16.14, 32.68], [1.0, 13.9, 32.07], [2.18, 16.75, 31.34], [3.3, 14.49, 31.08], [4.48, 17.28, 30.1], [0.95, 15.09, 29.8], [3.33, 13.14, 28.89], [3.36, 15.68, 28.57], [0.97, 13.76, 27.64], [0.9, 16.27, 27.37], [3.29, 14.34, 26.43], [3.32, 16.89, 26.12], [0.92, 14.95, 25.2], [0.96, 17.53, 24.91], [3.36, 15.53, 23.92], [4.44, 13.27, 23.72], [0.91, 16.14, 22.91], [2.1, 13.87, 22.35], [3.32, 16.81, 21.45], [4.46, 14.52, 21.4], [0.93, 16.55, 20.56], [0.92, 13.68, 34.4], [3.42, 10.85, 33.81], [4.55, 8.55, 33.49], [0.96, 11.36, 32.68], [2.19, 9.11, 32.07], [3.38, 11.97, 31.34], [4.5, 9.71, 31.08], [0.89, 12.49, 30.1], [2.15, 10.31, 29.8], [4.53, 8.36, 28.89], [4.55, 10.9, 28.57], [2.16, 8.97, 27.64], [2.1, 11.49, 27.37], [4.49, 9.56, 26.43], [4.51, 12.11, 26.12], [2.13, 10.17, 25.21], [2.16, 12.74, 24.92], [4.58, 10.75, 23.94], [0.88, 8.49, 23.72], [2.12, 11.36, 22.92], [3.33, 9.11, 22.37], [4.52, 11.99, 21.55], [0.93, 9.75, 21.41], [2.16, 11.69, 20.5]], "relaxed_positions_A": [[4.77, 2.4, 6.56], [2.39, 19.1, 6.56], [4.78, 0.0, 9.18], [2.39, 2.39, 8.68], [0.0, 2.39, 11.43], [2.39, 0.0, 11.43], [0.0, 0.0, 13.82], [2.39, 2.39, 13.82], [-0.01, 2.38, 16.27], [2.45, 19.11, 16.26], [0.13, 19.04, 18.68], [2.42, 2.36, 18.46], [4.77, 7.18, 6.56], [2.39, 4.75, 6.56], [4.78, 4.78, 9.18], [2.39, 7.17, 8.68], [0.0, 7.17, 11.43], [2.39, 4.78, 11.43], [0.0, 4.78, 13.82], [2.39, 7.17, 13.82], [4.61, 7.13, 16.26], [2.36, 4.74, 16.3], [4.7, 4.73, 18.87], [2.12, 7.15, 18.44], [4.77, 11.96, 6.56], [2.39, 9.54, 6.56], [4.78, 9.56, 9.18], [2.39, 11.95, 8.68], [0.0, 11.95, 11.43], [2.39, 9.56, 11.43], [0.0, 9.56, 13.82], [2.39, 11.95, 13.82], [-0.06, 11.91, 16.14], [2.3, 9.42, 16.22], [4.58, 9.58, 18.73], [2.32, 11.99, 17.98], [4.77, 16.74, 6.56], [2.39, 14.32, 6.56], [4.78, 14.34, 9.18], [2.39, 16.73, 8.68], [0.0, 16.73, 11.43], [2.39, 14.34, 11.43], [0.0, 14.34, 13.82], [2.39, 16.73, 13.82], [0.07, 16.76, 16.17], [2.4, 14.51, 16.15], [0.02, 14.37, 18.51], [2.52, 16.72, 18.54], [2.15, 8.89, 34.52], [4.65, 6.05, 33.93], [0.99, 3.75, 33.61], [2.18, 6.57, 32.79], [3.42, 4.32, 32.19], [4.6, 7.18, 31.45], [0.94, 4.92, 31.2], [2.12, 7.7, 30.21], [3.37, 5.51, 29.91], [0.97, 3.56, 29.0], [1.0, 6.11, 28.68], [3.39, 4.18, 27.75], [3.32, 6.7, 27.48], [0.93, 4.77, 26.54], [0.95, 7.32, 26.23], [3.33, 5.38, 25.3], [3.39, 7.95, 25.01], [1.0, 5.98, 24.03], [2.1, 3.72, 23.76], [3.32, 6.57, 23.0], [4.54, 4.34, 22.42], [1.04, 7.26, 21.59], [2.19, 5.01, 21.28], [3.53, 7.07, 20.67], [3.34, 4.11, 34.52], [1.06, 1.27, 33.93], [2.19, 18.09, 33.61], [3.38, 1.78, 32.79], [4.61, 18.66, 32.19], [1.02, 2.4, 31.45], [2.13, 0.14, 31.2], [3.31, 2.92, 30.21], [4.57, 0.73, 29.91], [2.17, 17.9, 29.0], [2.19, 1.33, 28.68], [4.58, 18.52, 27.75], [4.52, 1.92, 27.48], [2.12, 19.11, 26.54], [2.15, 2.54, 26.23], [4.5, 0.6, 25.3], [4.57, 3.17, 25.01], [2.14, 1.19, 24.03], [3.27, 18.05, 23.77], [4.48, 1.81, 22.98], [0.86, 18.68, 22.43], [2.05, 2.49, 21.53], [3.23, 0.21, 21.38], [4.48, 2.21, 20.64], [4.54, 18.45, 34.52], [2.26, 15.62, 33.93], [3.38, 13.31, 33.61], [4.57, 16.13, 32.79], [1.02, 13.88, 32.19], [2.21, 16.74, 31.45], [3.33, 14.48, 31.2], [4.51, 17.26, 30.21], [0.98, 15.07, 29.91], [3.36, 13.12, 29.0], [3.39, 15.67, 28.68], [1.0, 13.74, 27.75], [0.93, 16.26, 27.48], [3.32, 14.33, 26.54], [3.34, 16.88, 26.23], [0.93, 14.94, 25.31], [0.96, 17.51, 25.02], [3.36, 15.53, 24.04], [4.5, 13.28, 23.82], [0.97, 16.14, 22.99], [2.13, 13.88, 22.43], [3.3, 16.82, 21.53], [4.52, 14.54, 21.51], [0.9, 16.57, 20.63], [0.95, 13.67, 34.52], [3.45, 10.84, 33.93], [4.58, 8.53, 33.61], [0.99, 11.35, 32.79], [2.22, 9.1, 32.19], [3.41, 11.96, 31.45], [4.53, 9.7, 31.2], [0.92, 12.48, 30.21], [2.18, 10.29, 29.91], [4.56, 8.34, 29.0], [4.58, 10.89, 28.68], [2.19, 8.96, 27.75], [2.13, 11.48, 27.48], [4.52, 9.55, 26.54], [4.54, 12.1, 26.23], [2.15, 10.16, 25.32], [2.18, 12.73, 25.03], [4.6, 10.75, 24.05], [0.92, 8.5, 23.82], [2.19, 11.37, 23.0], [3.37, 9.13, 22.46], [4.58, 12.01, 21.64], [1.01, 9.77, 21.5], [2.26, 11.68, 20.58]], "largest_force_eV_per_A": 0.025}, "run_times": ["structure search with the learned potential PET-MAD and D3 (144 atoms): 224 s on 16 vCPUs (Intel Xeon).", "r²SCAN+rVV10 relaxation of a slab in our DFT code, 5 runs (48 to 144 atoms): 124 to 674 s each on 16 vCPUs (Intel Xeon).", "r²SCAN+rVV10 single point of a slab in our DFT code, 5 runs (48 to 144 atoms): 138 to 339 s each on 16 vCPUs (Intel Xeon)."]}